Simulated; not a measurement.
{"formula": "Sr2Ag2SeSF2", "space_group": "P4mm", "property": "Bader charges", "method": {"name": "r²SCAN, with Bader's analysis of the density", "program": "our DFT code", "known_error": "In our tests on over 100 crystals, our DFT code's and VASP's mean charges of an element differed by 0.01 e in the median, and by about 0.3 e at most, in perchlorates, where our DFT code's match a calculation with all the electrons."}, "notes": ["A Bader charge is not an oxidation state: in a salt it's usually smaller, and in an alloy it also counts how the atoms share the space.", "Our own script averages the atoms' charges, and gives any maximum of the density on a bond between two like atoms of a non-metal or metalloid to those atoms.", "The remaining notes are on the crystal's structure and ground state.", "r²SCAN puts Cu's and Ag's filled d levels too high, so such a compound's gap is typically 0.6 to 1.1 eV too narrow, and can close."], "structure": {"cell": {"a": 4.113, "c": 9.226}, "sites": [["Ag", "2c", 0.5, 0, 0], ["Sr", "1a", 0, 0, 0.3355], ["Sr", "1b", 0.5, 0.5, 0.6381], ["Se", "1a", 0, 0, 0.7975], ["S", "1b", 0.5, 0.5, 0.1881], ["F", "2c", 0.5, 0, 0.4876]], "relaxed_in": "r²SCAN", "starting_structure": "a calculated one from the Open Quantum Materials Database"}, "values": {"mean_charges_e": {"Ag": 0.27, "Sr": 1.64, "Se": -1.01, "S": -1.08, "F": -0.86}, "mean_basin_volumes_Å3": {"Ag": 18.9, "Sr": 17.3, "Se": 29.5, "S": 26.2, "F": 14.0}}, "ground_state": {"method": "r²SCAN", "program": "our DFT code", "energy_above_hull_meV_per_atom": 1, "magnetic_order": "none"}, "run_times": {"this_property": ["Our DFT code, r²SCAN single point with Bader charges (8 atoms, 256 k-points): 16 s on 4 vCPUs (AMD EPYC)."]}}